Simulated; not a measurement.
{"material": "amorphous Al₀.₈Ta₀.₂O₁.₇ on 4H-SiC", "family": "amorphous insulators on GaN and silicon carbide", "design": {"channel": "4H-SiC", "host": "Al", "guest": "Ta", "share": 0.2, "nitrogen": 0}, "what": "one cell of amorphous Al₀.₈Ta₀.₂O₁.₇", "formula": "Al35Ta9O75", "method": "Quenched from the melt with the learned potential PET-MAD, which also gave the vibrations, and relaxed with its cell in r²SCAN (our DFT code). The gap with vibrations is from one snapshot, so its difference from the gap at rest is noisy. A gap is at Γ. It passes over one filled level for every 20 anions, and up to as many empty ones that are spread over fewer than ten atoms. The number of empty levels that are passed over is 3 in r²SCAN, 3 in HSE06, and in dielectric-dependent PBE0 3 at rest and 0 in the snapshot. So those four gaps may not all end on the same level. With no empty level passed over in each, and the same filled ones, the gaps would be 3.94, 5.08, 6.63 and 6.71 eV. Our DFT code is version 0.2.0, and VASP is version 6.6.1, in our patched build r10. PET-MAD gives forces in two ways, as the gradient of its energy and by a quicker direct prediction, which needn't agree with it. This cell was quenched with the gradient, and the glasses in the method's own check against measurements with the direct forces. The optical permittivity is from r²SCAN in VASP.", "check_against_measurements": {"summary": "Barriers for holes were compared with 18 photoemission values from three groups, mostly of simple oxides on GaN. A change of insulator within one group's values was 0.63 eV off, against 1.03 eV for predicting no change, but among the metal oxides alone it was hardly better than predicting no change. Barriers for electrons failed the same check (1.6 eV off, no better than no change), and oxynitrides, the interface's own dipole and the other properties are unchecked.", "properties": {"barrier for holes": {"bar": "missed, with an error in a change of 0.63 eV, where 0.5 was allowed and predicting no change gives 1.03", "least_change_taken_as_resolved": "0.65 eV"}}, "failed": {"barrier for electrons": "an error in a change of 1.63 eV, against a bar of 0.50 and 1.60 for predicting no change"}}, "known_limit": "Against 12 measured cases on GaN and SiC, ten of this method's conduction edges were within about 0.8 eV, as often high as low. MgO's was about 3 eV too low, and that of an oxide of Al and Ti 1.5 eV too high. So a change in the barrier for electrons between insulators was no better than predicting none.", "caveats": ["By our own rule, a cell is partly crystallised if its cations' strongest Bragg peak is over half a perfect crystal's. Glassy ones have 0.15 to 0.4 of it, and some lie between.", "The hybrid's gaps of these glasses can miss those of real films by about 2 eV either way. Silica's is 9.9 eV against a measured 8.9 (Afanas'ev and Stesmans, 2000), and MgO's barriers on GaN are 2.3 eV for holes and 0.1 for electrons, against a measured 1.2 and 2.8 (Supardan and colleagues, 2019)."], "quench_ps": 13.8, "partly_crystallised": false, "density_g_cm3": 4.352, "optical_permittivity_zz": 3.041, "gap_ev": {"r2scan": 4.393, "hse06": 5.546, "dielectric_dependent_pbe0": 7.096, "dielectric_dependent_pbe0_with_vibrations": 6.706}, "cations": {"Al": {"anions_around": 4.457, "median_bond_angstrom": 1.805}, "Ta": {"anions_around": 6.0, "median_bond_angstrom": 2.021}}, "largest_force_left_ev_angstrom": 0.035, "structure_from_learned_potential": {"lattice_angstrom": [[11.414, 0.0, 0.0], [0.0, 11.414, 0.0], [0.0, 0.0, 11.414]], "sites_fractional": [["O", 0.9863, 0.5532, 0.8721], ["O", 0.6775, 0.1073, 0.7494], ["O", 0.3634, 0.9238, 0.5782], ["O", 0.199, 0.4034, 0.8855], ["O", 0.0411, 0.5978, 0.3205], ["O", 0.9837, 0.3191, 0.5004], ["O", 0.4041, 0.6308, 0.1185], ["Ta", 0.1831, 0.367, 0.0524], ["O", 0.6509, 0.541, 0.1424], ["O", 0.0793, 0.9331, 0.0151], ["O", 0.2644, 0.1301, 0.6808], ["O", 0.469, 0.0177, 0.7628], ["O", 0.2458, 0.3689, 0.576], ["O", 0.0122, 0.7844, 0.8187], ["Al", 0.6658, 0.4842, 0.8714], ["O", 0.1982, 0.0717, 0.9046], ["Al", 0.5674, 0.0786, 0.6542], ["Al", 0.0485, 0.4223, 0.8471], ["O", 0.359, 0.4948, 0.7436], ["Ta", 0.7224, 0.2169, 0.8595], ["O", 0.9392, 0.7065, 0.0615], ["Al", 0.7482, 0.1956, 0.2527], ["Ta", 0.3331, 0.2355, 0.5339], ["Al", 0.3734, 0.4208, 0.8787], ["Al", 0.0953, 0.4054, 0.5769], ["O", 0.3958, 0.539, 0.4884], ["Al", 0.026, 0.6792, 0.9371], ["O", 0.0792, 0.3554, 0.2054], ["O", 0.3807, 0.8803, 0.3362], ["Al", 0.92, 0.0716, 0.7091], ["Al", 0.6691, 0.7211, 0.8572], ["Al", 0.1092, 0.9805, 0.3082], ["O", 0.1778, 0.7249, 0.9612], ["O", 0.518, 0.7808, 0.8651], ["Ta", 0.1365, 0.8975, 0.8564], ["O", 0.6296, 0.2375, 0.3464], ["Al", 0.9347, 0.0274, 0.9934], ["O", 0.2187, 0.1409, 0.4732], ["O", 0.3394, 0.4279, 0.0419], ["O", 0.1447, 0.5368, 0.1039], ["Al", 0.162, 0.0374, 0.5806], ["O", 0.589, 0.2015, 0.9459], ["Al", 0.6707, 0.4014, 0.6155], ["O", 0.8103, 0.7393, 0.6367], ["O", 0.4971, 0.4484, 0.2913], ["Al", 0.7243, 0.8806, 0.5693], ["O", 0.6142, 0.9486, 0.994], ["O", 0.6731, 0.115, 0.1488], ["O", 0.6459, 0.3641, 0.7621], ["Al", 0.2437, 0.6559, 0.0859], ["Al", 0.1325, 0.7151, 0.3352], ["O", 0.7882, 0.7247, 0.2155], ["Al", 0.2918, 0.8561, 0.4608], ["Al", 0.4918, 0.2785, 0.2845], ["O", 0.1324, 0.5525, 0.5924], ["O", 0.5304, 0.6859, 0.3235], ["O", 0.5207, 0.4723, 0.94], ["O", 0.407, 0.8669, 0.1203], ["Al", 0.0267, 0.5072, 0.205], ["O", 0.4861, 0.1955, 0.595], ["O", 0.3845, 0.278, 0.3898], ["Al", 0.6673, 0.7759, 0.3066], ["Al", 0.8863, 0.3323, 0.6348], ["O", 0.0119, 0.0949, 0.5799], ["O", 0.161, 0.9396, 0.4479], ["O", 0.9803, 0.0064, 0.8386], ["O", 0.7735, 0.8266, 0.8605], ["Al", 0.3739, 0.9914, 0.2282], ["Al", 0.5227, 0.5504, 0.4061], ["O", 0.5854, 0.8438, 0.6479], ["O", 0.4141, 0.0672, 0.9914], ["O", 0.8603, 0.2698, 0.1789], ["O", 0.2312, 0.7177, 0.4558], ["O", 0.4504, 0.1224, 0.2165], ["Ta", 0.5054, 0.4847, 0.1163], ["O", 0.8228, 0.1307, 0.9563], ["Al", 0.0067, 0.2184, 0.2025], ["O", 0.0378, 0.1221, 0.3214], ["Al", 0.8741, 0.8259, 0.7502], ["O", 0.2202, 0.0101, 0.2004], ["O", 0.8887, 0.4959, 0.1338], ["Ta", 0.4343, 0.846, 0.7057], ["O", 0.3458, 0.7132, 0.6741], ["O", 0.8142, 0.4719, 0.6359], ["O", 0.0207, 0.122, 0.0879], ["Ta", 0.3399, 0.1173, 0.8277], ["O", 0.6313, 0.5263, 0.5223], ["Al", 0.7009, 0.966, 0.1207], ["O", 0.0147, 0.3444, 0.9829], ["O", 0.7223, 0.8077, 0.4395], ["Al", 0.7924, 0.6168, 0.0977], ["O", 0.8706, 0.2155, 0.7365], ["Al", 0.1641, 0.0694, 0.062], ["O", 0.843, 0.9488, 0.6548], ["O", 0.3211, 0.8908, 0.8538], ["O", 0.1475, 0.9345, 0.6978], ["O", 0.8253, 0.1447, 0.385], ["O", 0.3815, 0.2678, 0.8465], ["O", 0.2445, 0.7257, 0.2245], ["O", 0.6511, 0.0323, 0.5311], ["Al", 0.4053, 0.7495, 0.2396], ["Al", 0.8744, 0.366, 0.0504], ["Al", 0.7398, 0.6081, 0.6253], ["Al", 0.6946, 0.1654, 0.4694], ["O", 0.0346, 0.8439, 0.2746], ["Al", 0.9679, 0.1707, 0.4516], ["O", 0.6208, 0.8904, 0.2221], ["O", 0.5216, 0.3109, 0.1335], ["Ta", 0.4632, 0.9058, 0.9704], ["O", 0.7222, 0.6145, 0.9571], ["O", 0.7675, 0.3774, 0.943], ["O", 0.2269, 0.2152, 0.0806], ["Ta", 0.2955, 0.5662, 0.6108], ["Al", 0.53, 0.1618, 0.0807], ["O", 0.0237, 0.3718, 0.707], ["O", 0.7416, 0.2806, 0.5563], ["Al", 0.9165, 0.8105, 0.1726], ["O", 0.6531, 0.6012, 0.7552], ["O", 0.8545, 0.9406, 0.1071]]}, "structure_after_r2scan": {"lattice_angstrom": [[11.32, 0.1, -0.528], [0.1, 11.304, 0.27], [-0.528, 0.27, 11.282]], "sites_fractional": [["O", 0.9689, 0.5627, 0.8672], ["O", 0.6424, 0.1232, 0.7289], ["O", 0.406, 0.9547, 0.5779], ["O", 0.1887, 0.4077, 0.8838], ["O", 0.0628, 0.5758, 0.3329], ["O", 0.9729, 0.3262, 0.4962], ["O", 0.4227, 0.648, 0.1042], ["Ta", 0.1793, 0.366, 0.0526], ["O", 0.6607, 0.5358, 0.1608], ["O", 0.1024, 0.9283, 0.0237], ["O", 0.2667, 0.1425, 0.6784], ["O", 0.4622, 0.0223, 0.7714], ["O", 0.2355, 0.3898, 0.5628], ["O", 0.0234, 0.7862, 0.8131], ["Al", 0.6561, 0.4846, 0.8732], ["O", 0.2175, 0.064, 0.9099], ["Al", 0.5272, 0.0661, 0.6263], ["Al", 0.0351, 0.4338, 0.8404], ["O", 0.3405, 0.5286, 0.7482], ["Ta", 0.7082, 0.2161, 0.8412], ["O", 0.9432, 0.7019, 0.072], ["Al", 0.7508, 0.1937, 0.2582], ["Ta", 0.3061, 0.2511, 0.514], ["Al", 0.3591, 0.4369, 0.8793], ["Al", 0.0822, 0.4212, 0.5717], ["O", 0.3874, 0.5322, 0.4898], ["Al", 0.0179, 0.6816, 0.9419], ["O", 0.084, 0.3343, 0.2061], ["O", 0.3863, 0.8729, 0.3496], ["Al", 0.9195, 0.0692, 0.7091], ["Al", 0.6815, 0.722, 0.8595], ["Al", 0.1147, 0.9729, 0.3229], ["O", 0.1772, 0.7129, 0.9662], ["O", 0.5337, 0.7727, 0.8808], ["Ta", 0.1586, 0.8846, 0.87], ["O", 0.6274, 0.2387, 0.3373], ["Al", 0.9606, 0.0185, 0.9848], ["O", 0.1637, 0.1732, 0.4763], ["O", 0.3259, 0.4648, 0.0404], ["O", 0.1393, 0.5268, 0.1122], ["Al", 0.1647, 0.0423, 0.5953], ["O", 0.6038, 0.1923, 0.9537], ["Al", 0.6605, 0.4, 0.615], ["O", 0.8028, 0.739, 0.6229], ["O", 0.4842, 0.444, 0.2885], ["Al", 0.71, 0.8876, 0.5603], ["O", 0.6343, 0.9357, 0.99], ["O", 0.6779, 0.0996, 0.1588], ["O", 0.6242, 0.3662, 0.7585], ["Al", 0.2595, 0.627, 0.0853], ["Al", 0.1493, 0.6996, 0.3269], ["O", 0.7901, 0.731, 0.2172], ["Al", 0.3174, 0.8545, 0.4871], ["Al", 0.4762, 0.2722, 0.2792], ["O", 0.1187, 0.5691, 0.5915], ["O", 0.5316, 0.6775, 0.3301], ["O", 0.5164, 0.4745, 0.9422], ["O", 0.3582, 0.8897, 0.1235], ["Al", 0.037, 0.489, 0.2164], ["O", 0.4615, 0.2057, 0.5765], ["O", 0.3505, 0.275, 0.3622], ["Al", 0.6589, 0.7684, 0.2929], ["Al", 0.8808, 0.329, 0.6285], ["O", 0.0103, 0.0887, 0.5911], ["O", 0.1857, 0.9502, 0.4683], ["O", 0.9992, 0.0065, 0.8365], ["O", 0.8011, 0.8103, 0.8621], ["Al", 0.3693, 0.9923, 0.2425], ["Al", 0.5074, 0.5446, 0.4063], ["O", 0.598, 0.8498, 0.6731], ["O", 0.4387, 0.0552, 0.9967], ["O", 0.8587, 0.2552, 0.1686], ["O", 0.2355, 0.7217, 0.4599], ["O", 0.4543, 0.1173, 0.2233], ["Ta", 0.511, 0.4908, 0.1181], ["O", 0.8195, 0.1033, 0.9453], ["Al", 0.0075, 0.1993, 0.1959], ["O", 0.0174, 0.0987, 0.3181], ["Al", 0.8782, 0.8185, 0.7398], ["O", 0.216, 0.0289, 0.2244], ["O", 0.8921, 0.4868, 0.1438], ["Ta", 0.4475, 0.8521, 0.7315], ["O", 0.3572, 0.7445, 0.6399], ["O", 0.8063, 0.466, 0.6497], ["O", 0.0358, 0.1282, 0.0704], ["Ta", 0.3492, 0.1262, 0.8375], ["O", 0.6234, 0.5296, 0.524], ["Al", 0.7438, 0.0212, 0.051], ["O", 0.0101, 0.3508, 0.9787], ["O", 0.7023, 0.8402, 0.4168], ["Al", 0.7954, 0.614, 0.11], ["O", 0.8633, 0.2108, 0.7388], ["Al", 0.1822, 0.0689, 0.0663], ["O", 0.8341, 0.9515, 0.6535], ["O", 0.3415, 0.8628, 0.881], ["O", 0.1797, 0.9288, 0.7108], ["O", 0.8289, 0.1507, 0.3995], ["O", 0.3804, 0.2812, 0.8572], ["O", 0.2629, 0.6931, 0.2282], ["O", 0.6334, 0.0366, 0.5221], ["Al", 0.4126, 0.7594, 0.2339], ["Al", 0.8749, 0.3676, 0.0495], ["Al", 0.734, 0.6054, 0.6299], ["Al", 0.6951, 0.1663, 0.4702], ["O", 0.0513, 0.8324, 0.2809], ["Al", 0.9878, 0.1733, 0.4537], ["O", 0.5582, 0.8271, 0.1717], ["O", 0.5089, 0.31, 0.1267], ["Ta", 0.4852, 0.8812, 0.0127], ["O", 0.7209, 0.6069, 0.9672], ["O", 0.7641, 0.3717, 0.9356], ["O", 0.2484, 0.218, 0.0757], ["Ta", 0.2836, 0.5876, 0.5944], ["Al", 0.5305, 0.1577, 0.0864], ["O", 0.0205, 0.3752, 0.7025], ["O", 0.7315, 0.2856, 0.5546], ["Al", 0.9221, 0.8085, 0.1764], ["O", 0.6538, 0.6048, 0.7568], ["O", 0.8782, 0.9449, 0.1024]]}, "run_times": ["r²SCAN and HSE06 on the channel's crystal in our DFT code (8 atoms): 8 s on 16 vCPUs (Intel Xeon).", "melt and quench of the insulator on the channel with PET-MAD, 10 runs (288 atoms): 744 to 1,725 s each on 16 vCPUs (AMD EPYC, Intel Xeon).", "r²SCAN relaxation of the stack in our DFT code, 10 runs (384 atoms): 143 to 605 s each on 16 vCPUs (AMD EPYC, Intel Xeon).", "melt, quench and vibrations of the glass with PET-MAD, on its energy's gradient, 6 runs (119 atoms): 4,141 to 4,448 s each on 4 vCPUs (AMD EPYC).", "r²SCAN relaxation of the glass in our DFT code, 6 runs (119 atoms): 109 to 292 s each on 16 vCPUs (AMD EPYC).", "levels of the glass in our DFT code, once with HSE06 and twice with dielectric-dependent PBE0, 6 runs (119 atoms): 168 to 453 s each on 16 vCPUs (AMD EPYC, Intel Xeon)."]}